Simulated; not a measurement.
{"formula": "CoSb2O6", "space_group": "P-31m", "property": "refractive index and optical absorption", "method": {"name": "r²SCAN+U by independent particles, moved to HSE06's gap, without excitons, local fields, phonons or spin–orbit coupling", "program": "dft", "known_error": "We have no test on magnets, and in our tests on 54 other crystals with direct gaps over 1.2 eV, it missed the refractive index measured below the gap by 3% on average."}, "notes": ["In a magnet one shift for all transitions is crude, and those within an ion's own shell, which colour many such crystals, are missing. If p, d or f levels of Sb form a band edge, spin–orbit coupling mixes them, which can brighten a weak or forbidden transition, though not one that parity forbids, and can shrink the spread between polarisations.", "The onsets share the error of HSE06's gap. In our tests on 44 magnetic insulators of 3d metals, HSE06 missed the measured gap, mostly an edge of absorption, by 0.7 eV on average, and was usually too wide.", "The remaining notes are on the crystal's structure and ground state.", "In our tests on oxides, the gap in r²SCAN with a U missed measured ones by 0.5 eV on average, and was about as often too wide as too narrow.", "r²SCAN+U can choose the wrong magnetic order, or give one to a crystal that really has none."], "caution": "The crystal's structure or ground state is in some doubt; see the notes after the results.", "structure": {"cell": {"a": 5.193, "c": 4.481}, "sites": [["Co", "1a", 0, 0, 0], ["Sb", "2d", "1/3", "2/3", 0.5], ["O", "6k", 0.3516, 0, 0.263]], "relaxed_in": "r²SCAN+U (U = 2.3 eV on Co)", "starting_structure": "a calculated one from the Open Quantum Materials Database"}, "values": {"refractive_index_at_long_wavelengths": 1.97, "electronic_permittivity": 3.88, "refractive_index_at_589_nm": 2.01, "refractive_index_at_589_nm_by_polarisation": {"across c": 2.04, "along c": 1.96}, "birefringence_at_long_wavelengths": 0.079, "birefringence_at_589_nm": 0.077, "abbe_number": 31, "onset_of_direct_absorption_at_1_per_μm_eV": 3.71, "onset_above_band_gap_eV": 0.55, "onset_of_direct_absorption_at_10_per_μm_eV": 4.94, "direct_absorption_at_589_nm_per_μm": 0, "efficiency_of_an_ideal_solar_cell_0.5_μm_thick_by_direct_absorption_percent": 0.5}, "ground_state": {"method": "r²SCAN+U", "program": "dft", "energy_above_hull_meV_per_atom": 82, "magnetic_order": "antiferromagnetic"}, "notes_on_the_results": {"notes": ["Every transition is moved up by 0.73 eV, which makes the least direct gap 3.24 eV, as in HSE06. The band gap in HSE06 is 3.16 eV, and without phonons nothing is absorbed between the two.", "The transition across r²SCAN+U's least direct gap is forbidden or nearly so: its Kane energy 2|p|²/m is under 0.01 eV. The first transition at that point whose mean Kane energy is 1 eV or more lies 0.42 eV higher.", "Direct absorption that is under 1 per μm, but can still matter in a thick piece, begins at the least direct gap of 3.24 eV.", "Some polarisation reaches 1 per μm at 3.65 eV, and at 4.19 eV all of them do, a spread of 0.55 eV. By axis, it is first reached at 4.19 eV across c and 3.65 eV along c.", "Up to 10 eV, the mean ε₂, smoothed, has a peak of 2.8 at 6.3 eV.", "Sunlight (AM1.5G) offers 1.2 mA/cm² above the band gap of 3.16 eV, of which a film 500 nm thick on a mirror, with no reflection at its front, absorbs 0.2 by direct transitions. With only the radiative loss of a perfect absorber with that gap, a film's efficiency would be 0.5%.", "The remaining notes are on the crystal's structure and ground state.", "The crystal lies 82 meV per atom above another structure of this formula, a measured one (COD 1530639) in space group P4_2/mnm."]}, "run_times": {"this_property": ["HSE06 single point with band energies (18 atoms, 48 k-points, bands at 2 k-points, spin-polarised): 37 s on 16 vCPUs (AMD EPYC).", "r²SCAN+U single point with independent-particle optics, 2 runs (18 atoms, 245 k-points, spin-polarised): 14 s (1 k-point for the optics, 37 empty bands) and 5.1 min (59 empty bands) on 16 vCPUs (AMD EPYC).", "Together these used 95 vCPU-minutes."]}}